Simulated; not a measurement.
{"formula": "ScCo2B2C", "space_group": "I4/mmm", "property": "altermagnetism and spin splitting", "method": {"name": "r²SCAN", "program": "dft", "known_error": "Its classing of a given order agreed with a second analysis for all 137 antiferromagnets in our tests, so it is as sure as the calculated order and structure."}, "notes": ["The remaining notes are on the crystal's structure and ground state.", "r²SCAN puts the magnetic metals Cr, Fe and Co too low in energy beside many of their compounds, so one that has been made can seem unstable, most of all where that element is among its competing phases.", "r²SCAN can give a metal moments that are too large, or that the real one lacks, and can choose the wrong order."], "structure": {"cell": {"a": 3.335, "c": 10.738}, "sites": [["Sc", "2a", 0, 0, 0], ["Co", "4d", 0, 0.5, 0.25], ["B", "4e", 0, 0, 0.3612], ["C", "2b", 0, 0, 0.5]], "relaxed_in": "r²SCAN", "starting_structure": "a calculated one from the Alexandria database"}, "values": {"is_altermagnet": false, "largest_spin_moment_within_a_sphere_μB": 0.91}, "ground_state": {"method": "r²SCAN", "program": "dft", "energy_above_hull_meV_per_atom": 52, "magnetic_order": "antiferromagnetic"}, "notes_on_the_results": {"notes": ["In the calculated order, spins are parallel out to 5.27 Å, and opposed in all of the Co–Co pairs at 5.37 Å and in all at 5.86 Å. The real crystal's pattern can be another.", "It isn't an altermagnet, since a translation takes one spin's atoms to the other's, which makes the two spins' bands the same at every k-point. None of the orders that were searched is one."]}}